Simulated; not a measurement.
{"formula": "CsNBr", "space_group": "P-3m1", "property": "orbital make-up of the electronic states", "method": {"name": "r²SCAN+rVV10, with Löwdin's projections of the states", "program": "our DFT code", "known_error": "In our tests on 61 crystals, our DFT code and VASP agreed within 0.05 eV on a centre and 1 point on a share nine times in ten, but another choice of orbitals often changes a share by 10 to 60% of itself, and typically moves a centre by 0.1 eV, or by 0.3 for an early metal's d and 0.7 for a metal's p."}, "notes": ["Our DFT code projects the states on free atoms' orbitals, made orthogonal by Löwdin's method, and our own script averages over energy, so counts and shares are approximate.", "A shell's centre is the mean energy of the middle 80% of its filled states, over all its element's atoms, and its marks are the means around their 10% and 90% points. Its count includes its share of the bonds, so a formally empty shell has one too.", "What a shell has below the lowest energy that is counted, as in the 2s bands of N, O and F, is left out, so its count can be short.", "Energies are from the valence-band top, and states are counted down to −12 eV, or −17 for Cs 5p. A shell may have gaps between its marks, so its centre is a mean and needn't be a level. Weight in a distant band can pull a mark far out, and the centre too.", "The shares of the highest filled and the lowest empty state are means over any states that are degenerate with them. Those within 0.3 eV can differ, since a flatter band nearby can outweigh that state.", "The rest of the states lies in shells that aren't named, such as most elements' outer s, or in no orbital, as between the atoms. Most metals' empty p shells aren't projected on, so their neighbours' counts and shares take in part of that weight.", "The empty d shell of Cs isn't projected on, so the other atoms' shares take in part of that weight.", "These states are calculated without spin–orbit coupling, which would split Br 4p and Cs 5p.", "The remaining notes are on the crystal's structure and ground state.", "The gap in r²SCAN+rVV10 is typically 20 to 30% too narrow, by our tests."], "values": {"filled_shells": {"Cs 5p": {"electrons_per_atom": 6.0, "centre_eV": -6.42, "lower_mark_eV": -6.6, "upper_mark_eV": -6.2}, "N 2p": {"electrons_per_atom": 3.0, "centre_eV": -5.88, "lower_mark_eV": -7.8, "upper_mark_eV": -4.7}, "Br 4p": {"electrons_per_atom": 5.8, "centre_eV": -0.25, "lower_mark_eV": -0.5, "upper_mark_eV": -0.1}}, "shares_within_0.3_eV_of_the_valence_band_top_percent": {"Br 4p": 96, "the rest": 3}, "shares_within_0.3_eV_of_the_conduction_band_bottom_percent": {"N 2p": 93, "Br 4p": 1, "the rest": 6}, "shares_of_the_highest_filled_state_percent": {"Br 4p": 98, "the rest": 2}, "shares_of_the_lowest_empty_state_percent": {"N 2p": 90, "the rest": 10}}, "structure": {"cell": {"a": 6.145, "c": 7.174}, "sites": [["Cs", "2d", "1/3", "2/3", 0.2446], ["N", "2c", 0, 0, 0.4237], ["Br", "2d", "1/3", "2/3", 0.7446]], "relaxed_in": "r²SCAN+rVV10", "starting_structure": "a calculated one from the Open Quantum Materials Database"}, "ground_state": {"method": "r²SCAN+rVV10", "program": "our DFT code", "energy_above_hull_meV_per_atom": 61, "magnetic_order": "none"}, "notes_on_the_results": {"notes": ["The highest energy at which Cs 5p holds most of the states is −6.27 eV, and the next band begins 0.35 eV above that.", "The remaining notes are on the crystal's structure and ground state.", "The crystal's relaxation began in space group C2/m with 6 atoms in the primitive cell, and ended within 0.03 Å of the higher symmetry of space group P-3m1."]}, "run_times": {"this_property": ["Our DFT code, r²SCAN+rVV10 single point with density of states (6 atoms, 100 k-points, 968-point k-mesh for the density of states): 21 s on 16 vCPUs (Intel Xeon)."]}}